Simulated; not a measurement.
{"property": "core-level binding energies and their shifts (XPS)", "surface": "amorphous HfO₂ with 6.7 OH per nm²", "species": "AlHMe2 (hydridodimethylaluminium), adsorbed whole. Its Al is bonded to 1 O of the surface; 1 of its H is bonded to 1 Hf of the surface.", "structure_from": "r²SCAN+rVV10 in our DFT code relaxed it, after a search with a learned potential. It's the lowest structure found in which the adsorbate stays whole, and its reactions, which may lead lower, weren't searched for. In that functional it lies at -2.17 eV from the clean slab and the free adsorbate.", "series": ["Core levels after adsorption of compounds of Al on amorphous HfO₂ with 6.7 OH per nm², changing the ligands", "Core levels after adsorption of AlHMe2 on hydroxylated amorphous oxides, changing the oxide"], "slab": "The slab was cut from a glass that the learned potential PET-MAD-S 1.6 quenched from the melt, and that r²SCAN+rVV10 relaxed to zero stress. Its lower part is held, and carries three split water molecules. That potential placed the water, and annealed the slab, and r²SCAN+rVV10 then chose among several forms. Here its cell has 63 O, 28 Hf, 21 H, Al and 2 C in all, on 1.19 nm², which makes 0.84 of the added species per nm². This is one patch of 1.2 nm² of one glass, whose sites differ from each other and from other patches'.", "definition": "A binding energy is the energy that takes one electron out of that atom's core shell, with the other electrons relaxed and the nuclei held, as in the main line of an X-ray photoelectron spectrum (XPS). It counts from the clean face's vacuum level, with the substrate's own lines held where they are on the clean face, as spectra are aligned in practice. A measured spectrum counts from the sample's Fermi level, and so lies several eV lower, so it's the distances between the lines here, the substrate's included, that compare with one. A shift is this line less the other, so that a positive one is a higher binding energy. Its initial-state part is the change in the depth of the shell's Kohn–Sham level without a hole, and its final-state part is the rest, which is negative where the hole is better screened. Satellites, multiplets and vibrations are left out.", "method": "Plane-wave PAW DFT in VASP 6.6.1, in r²SCAN, HSE06 and PBEsol, all on that one structure, with a cutoff of 450 eV, real-space projectors, Gaussian smearing of 0.05 eV, the Γ point, and the Coulomb kernel cut off across the vacuum. The PAW files are O, Hf_sv_GW, H, Al_GW and C. Each energy is the difference of two self-consistent total energies, with and without the hole (ΔSCF). The hole is spherical and has no spin, and the rest of the core is frozen. The runs have no spin. The electron leaves the slab. Our own classical correction turns the thin slab, with a hole in every cell, into a thick solid with one hole. It treats the hole as a charge in a layered dielectric (after Komsa and Pasquarello, Phys. Rev. Lett. 110, 095505, 2013), whose permittivity is the slab's own answer to a field in r²SCAN. With a hole the bands' fillings are held, with few or no empty bands, so VASP's warnings of too few bands and of their order are expected. The energy is minimised until a step gains under 3 meV, or for at most 16 steps (twice, if those still gain over 30), in PBEsol from the ground state's orbitals, and then in each other functional from the last one's. That aims at the state which grows out of the ground state, though where the hole pulls an empty level down, electrons can drift into it. Charges are Bader's, from critic2, and count the hole's own. They're only a rough guide to a shift, since a hole makes its atom's basin swell, and the border between two atoms of one element moves easily. So a species' gain of Bader electrons overstates what the hole draws from the slab, most of all where its atom is bonded to the surface. A bond here is a distance within about 0.4 Å of the sum of two covalent radii.", "scale": "The calculation gives only differences, so each functional is made to match one measured line of each element, which no shift depends on: Al 2p3/2 at 72.7 eV from the Fermi level in aluminium (as given by Preobrajenski et al., 2021), with HSE06 made to match r²SCAN on AlCl3 gas instead; C 1s at 290.84 eV in CH4 gas (as given by Wang and Chong, 2025); O 1s at 539.9 eV in H2O gas (as given by Ozaki et al., 2016); Hf 4f7/2 at 14.2 eV from the Fermi level in hafnium (as given by the X-Ray Data Booklet), with HSE06 made to match r²SCAN on HfCl4 gas instead. ", "known_errors": "Our lab check was on OH, water and small molecules on oxides, half of them on TiO₂. r²SCAN missed 14 measured shifts between two lines of one element in one sample by 0.30 eV on average, or 11% of their mean size (HSE06 by 0.31 eV and PBEsol by 0.29 eV), and by 1.1 at most, and had the right sign in 14 of the 14 of 0.2 eV or more. It missed 4 distances between lines of unlike elements by 0.34 eV on average, or 0.16% (HSE06 by 0.26 eV and PBEsol by 0.53 eV), and by 0.5 at most. That met our own marks. It had no case like this one, with such a species on this sort of substrate, so these values' errors may be larger. A transition metal's own line in a compound is less sure: r²SCAN missed 6 measured shifts of Ti, Cr, Fe and Co between gases by 0.45 eV on average, or 18% (HSE06 by 0.30 eV). The scale of Al and Hf is set in a metallic crystal, and carries over to other materials less well. On such scales r²SCAN's binding energies of gases were off from measurements by -0.1 to +0.1 eV for Sn, -1.2 to -0.3 eV for Ti, -1.1 to -0.3 eV for Cr, +0.3 to +0.4 eV for Fe and +0.2 to +0.9 eV for Co (at most 0.3%), and no other element was tested. A distance between such a line and another element's has that error too, and shifts between like compounds should be surer. On the molecules by which we chose the PAW files, r²SCAN's shifts differed on average from those of all-electron PySCF, whose whole core relaxes, by 0.15 eV for Al (6%; 6 molecules; 0.09 eV in the final-state part alone), 0.05 eV for C (1%; 10 molecules; 0.03 eV in the final-state part alone), 0.03 eV for O (2%; 8 molecules; 0.05 eV in the final-state part alone) and 0.04 eV for Hf (2%; 3 molecules; 0.25 eV in the final-state part alone). In tests on a few insulators and semiconductors, a line moved by 0.03 eV on average and 0.16 at most with the holes twice as far apart, at the same coverage (21 holes, in PBEsol); by 0.03 eV on average and 0.10 at most with a thicker slab (9 holes, in PBEsol); by 0.01 eV on average and 0.08 at most with a finer k-mesh (15 holes, in PBEsol); by 0.03 eV on average and 0.13 at most with a cutoff of 600 eV and exact projectors (9 holes, in r²SCAN). Between our thin slabs of one compound, the distance of the substrate's own lines from each other varies by up to about 0.4 eV (0.7 in SrTiO₃). No shift of a surface species from a free molecule was checked against measurements, and such a one also has the error of the face's vacuum level. The lines are for this coverage, and include the field of the species in the other cells. In three PBEsol tests outside metals, a quarter of the coverage moved a line by 0.14 to 0.37 eV, or 14 to 27% of the species' change to the vacuum level. A line also depends on its structure: bonds 0.02 Å shorter moved one molecule's Hf 4f by 0.22 eV.", "substrate": {"about": "Its own lines are of a hole on one atom near the clean slab's middle, which is only 6 Å under its outermost atoms, moved by their initial-state shifts to the mean of that element's atoms there.", "binding_energy_eV": {"Hf 4f7/2": {"r²SCAN": 20.53, "HSE06": 20.5, "PBEsol": 20.19}, "O 1s": {"r²SCAN": 534.35, "HSE06": 534.35, "PBEsol": 534.51}}, "standard_deviation_of_those_atoms'_levels_in_r²SCAN_eV": {"Hf": 0.2, "O": 0.3}, "electronic_permittivity_in_the_slab's_middle_in_r²SCAN": 4.4, "change_of_the_vacuum_level_from_the_clean_face's_in_r²SCAN_eV": 0.29}, "lines": [{"line": "Al 2p3/2", "atom": "Al1", "which_is": "Al in AlHMe2, bonded to H and 2 C, and to O of the surface", "atoms_like_it_with_itself": 1, "bond_lengths_ang": {"H": [1.66], "C": [1.97, 1.97], "surface O": [1.84]}, "height_over_the_clean_face's_outermost_heavy_atom_ang": -0.9, "binding_energy_eV": {"r²SCAN": 77.0, "HSE06": 76.97, "PBEsol": 76.92}, "shifts": [{"from": "free AlHMe2's Al bonded to H and 2 C", "eV": {"r²SCAN": -2.8, "HSE06": -2.79, "PBEsol": -2.85}, "initial-state_part_in_r²SCAN_eV": -1.16, "final-state_part_in_r²SCAN_eV": -1.64}], "in_r²SCAN": {"bader_charge_without_and_with_the_hole_e": [2.32, 2.42], "species'_gain_of_bader_electrons_with_the_hole": 0.25, "correction_for_the_hole's_images_already_included_eV": 2.71}}, {"line": "C 1s", "atom": "C2", "which_is": "C in AlHMe2, bonded to 3 H and Al", "atoms_like_it_with_itself": 2, "bond_lengths_ang": {"H": [1.09, 1.1, 1.1], "Al": [1.97]}, "height_over_the_clean_face's_outermost_heavy_atom_ang": 0.3, "binding_energy_eV": {"r²SCAN": 287.71, "HSE06": 287.75, "PBEsol": 287.79}, "shifts": [{"from": "free AlHMe2's C bonded to 3 H and Al", "eV": {"r²SCAN": -1.95, "HSE06": -1.93, "PBEsol": -1.96}, "initial-state_part_in_r²SCAN_eV": -0.77, "final-state_part_in_r²SCAN_eV": -1.18}], "in_r²SCAN": {"bader_charge_without_and_with_the_hole_e": [-0.67, -1.33], "species'_gain_of_bader_electrons_with_the_hole": 0.12, "range_of_the_like_atoms'_initial-state_shifts_from_this_one_eV": [0.0, 0.09], "correction_for_the_hole's_images_already_included_eV": 2.91}}, {"line": "O 1s", "atom": "O3", "which_is": "surface O bonded to 3 Hf, and to Al of the species", "atoms_like_it_with_itself": 1, "bond_lengths_ang": {"Hf": [2.21, 2.32, 2.32], "species Al": [1.84]}, "height_over_the_clean_face's_outermost_heavy_atom_ang": -2.5, "binding_energy_eV": {"r²SCAN": 535.11, "HSE06": 535.09, "PBEsol": 535.19}, "shifts": [{"from": "the substrate's own line", "eV": {"r²SCAN": 0.76, "HSE06": 0.75, "PBEsol": 0.68}, "initial-state_part_in_r²SCAN_eV": 0.58, "final-state_part_in_r²SCAN_eV": 0.18}], "in_r²SCAN": {"bader_charge_without_and_with_the_hole_e": [-1.49, -0.89], "correction_for_the_hole's_images_already_included_eV": 2.51}}, {"line": "Hf 4f7/2", "atom": "Hf4", "which_is": "surface Hf bonded to 7 O and H", "atoms_like_it_with_itself": 1, "bond_lengths_ang": {"O": "2.08 to 2.35", "H": [2.08]}, "height_over_the_clean_face's_outermost_heavy_atom_ang": -3.7, "binding_energy_eV": {"r²SCAN": 20.85, "HSE06": 20.83, "PBEsol": 20.47}, "shifts": [{"from": "the substrate's own line", "eV": {"r²SCAN": 0.33, "HSE06": 0.33, "PBEsol": 0.28}, "initial-state_part_in_r²SCAN_eV": 0.41, "final-state_part_in_r²SCAN_eV": -0.08}], "in_r²SCAN": {"bader_charge_without_and_with_the_hole_e": [2.61, 2.71], "correction_for_the_hole's_images_already_included_eV": 2.42}}], "agreement_of_the_functionals": {"shifts_whose_sign_they_agree_on": 4, "shifts_whose_sign_they_disagree_on": 0, "their_mean_span": "0.06 eV, or 4% of the shifts' mean size"}, "clean_face's_top_atoms'_binding_energies_in_r²SCAN_eV": ["O bonded to H and 2 Hf, 2.6 Å deep: 535.39", "O bonded to H and 2 Hf, 1.3 Å deep: 536.52", "Hf bonded to 6 O, 3.3 Å deep: 20.79", "O bonded to H and Hf, 1.5 Å deep: 535.20", "Hf bonded to 7 O, 3.3 Å deep: 20.74", "O bonded to 3 Hf, 3.4 Å deep: 534.43", "O bonded to 4 Hf, 3.5 Å deep: 533.94", "O bonded to 4 Hf, 3.2 Å deep: 534.44"], "structure": {"about": "In Å, with z along the outward normal. The atoms with lines are numbered, and the rest of the species and the slab's nearest atoms follow.", "cell_ang": [[11.045, 0.0, 0.0], [-0.301, 10.819, 0.0], [0.0, 0.0, 24.0]], "atoms": ["Al1 0.00 0.00 0.00", "C2 0.21 -1.57 1.17", "O3 0.81 -0.22 -1.63", "Hf4 -1.20 -0.24 -2.79", "H -1.49 -0.09 -0.73", "C 0.25 1.79 0.79", "H 0.27 2.60 0.05", "H 1.13 1.90 1.44", "H -0.60 1.99 1.45", "H -0.61 -1.57 1.90", "H 0.13 -2.52 0.63", "H 1.13 -1.60 1.75", "H 2.26 1.92 -0.21", "O -1.88 -2.07 -2.06", "O -1.68 1.73 -2.29", "O -3.36 -0.08 -2.78", "O 0.21 1.03 -3.86", "Hf 1.74 -2.12 -2.29", "O -1.91 -0.77 -4.83", "H 2.83 -1.98 0.36", "Hf 2.04 1.28 -2.90", "O 0.14 -1.95 -3.67", "H 1.43 -4.72 0.05", "O 2.74 -0.72 -3.39", "O 0.51 -3.81 -1.82", "O 1.04 3.19 -2.57", "O 2.78 -2.39 -0.51", "O 2.89 1.83 -0.94", "O 2.10 -5.26 -0.37", "Hf -3.90 -2.18 -2.25", "O -4.70 -1.20 -0.69", "Hf -3.90 -0.16 -4.88", "Hf -0.81 3.04 -3.66", "Hf -3.68 2.12 -2.50", "Hf -1.07 -3.71 -3.05", "O -1.61 2.13 -5.39"]}, "run_times": ["the ground state of a slab in VASP, in PBEsol and then r²SCAN and then HSE06, with its answer to a field (115 atoms): 2,146 s on 16 vCPUs (AMD EPYC).", "a core hole of a slab in VASP, in PBEsol and then r²SCAN and then HSE06, 4 runs (115 atoms): 1,051 to 1,367 s each on 16 vCPUs (AMD EPYC, Intel Xeon)."]}